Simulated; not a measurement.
{"material": "amorphous Zn₀.₇Zr₀.₃O₀.₇₉N₀.₃₄ on GaN", "family": "amorphous insulators on GaN and silicon carbide", "design": {"channel": "GaN", "host": "Zn", "guest": "Zr", "share": 0.3, "nitrogen": 0.3}, "what": "one periodic stack of amorphous Zn₀.₇Zr₀.₃O₀.₇₉N₀.₃₄ and GaN(0001), with two interfaces", "formula": "Ga120Zn44Zr19H18N144O55", "method": "Quenched from the melt with the learned potential PET-MAD, and partly relaxed in r²SCAN with the channel's inner planes held. The barriers use this stack's line-up, HSE06 edges for the channel, and dielectric-dependent PBE0 edges for the vibrating glass. The channel is two mirrored halves, whose backs are capped with hydrogen and face each other across a gap.", "check_against_measurements": {"summary": "Barriers for holes were compared with 18 photoemission values from three groups, mostly of simple oxides on GaN. A change of insulator within one group's values was 0.63 eV off, against 1.03 eV for predicting no change, but among the metal oxides alone it was hardly better than predicting no change. Barriers for electrons failed the same check (1.6 eV off, no better than no change), and oxynitrides, the interface's own dipole and the other properties are unchecked.", "properties": {"barrier for holes": {"bar": "missed, with an error in a change of 0.63 eV, where 0.5 was allowed and predicting no change gives 1.03", "least_change_taken_as_resolved": "0.65 eV"}}, "failed": {"barrier for electrons": "an error in a change of 1.63 eV, against a bar of 0.50 and 1.60 for predicting no change"}}, "known_limit": "Against 12 measured cases on GaN and SiC, ten of this method's conduction edges were within about 0.8 eV, as often high as low. MgO's was about 3 eV too low, and that of an oxide of Al and Ti 1.5 eV too high. So a change in the barrier for electrons between insulators was no better than predicting none.", "caveats": ["By our own rule, a cell is partly crystallised if its cations' strongest Bragg peak is over half a perfect crystal's. Glassy ones have 0.15 to 0.4 of it, and some lie between.", "The hybrid's gaps of these glasses can miss those of real films by about 2 eV either way. Silica's is 9.9 eV against a measured 8.9 (Afanas'ev and Stesmans, 2000), and MgO's barriers on GaN are 2.3 eV for holes and 0.1 for electrons, against a measured 1.2 and 2.8 (Supardan and colleagues, 2019)."], "against_photoemission": "This very pair wasn't compared. In the check's ZnO on GaN, the barrier for holes is 0.71 eV below one group's measured value. Nitrogen moves the valence edge, and this design may miss by another amount.", "quench_ps": 13.8, "partly_crystallised": false, "strongest_bragg_peak_of_the_cations": 0.261, "barriers_ev": {"electrons": 0.311, "holes": -0.334}, "r2scan_gap_at_one_k_point_ev": 1.277, "largest_force_left_ev_angstrom": 0.055, "structure_from_learned_potential": {"lattice_angstrom": [[9.567, 5.524, 0.0], [-9.567, 5.524, 0.0], [0.0, 0.0, 49.564]], "sites_fractional": [["Ga", 0.0022, 0.5012, 0.5646], ["Ga", 0.1722, 0.8314, 0.5653], ["Ga", 0.0015, 0.9969, 0.565], ["Ga", 0.1643, 0.3278, 0.5672], ["Ga", 0.3362, 0.6671, 0.5646], ["Ga", 0.3333, 0.1659, 0.5657], ["Ga", 0.4978, 0.4983, 0.5685], ["Ga", 0.6671, 0.8311, 0.5634], ["Ga", 0.5044, 0.0025, 0.5661], ["Ga", 0.6665, 0.3359, 0.5656], ["Ga", 0.8331, 0.6641, 0.5652], ["Ga", 0.8339, 0.1663, 0.5674], ["N", 0.1695, 0.6663, 0.5523], ["N", 0.3358, 0.9992, 0.5533], ["N", 0.1663, 0.1649, 0.5527], ["N", 0.3318, 0.4963, 0.5541], ["N", 0.5005, 0.8351, 0.5523], ["N", 0.4997, 0.3349, 0.5533], ["N", 0.6654, 0.6618, 0.5531], ["N", 0.8349, 0.0006, 0.5531], ["N", 0.6697, 0.1697, 0.5534], ["N", 0.8349, 0.4996, 0.5528], ["N", 0.0028, 0.8292, 0.5533], ["N", 0.0003, 0.3318, 0.5536], ["Ga", 0.1671, 0.6668, 0.5131], ["Ga", 0.3339, 0.0002, 0.5137], ["Ga", 0.1669, 0.1669, 0.5136], ["Ga", 0.3333, 0.4988, 0.5142], ["Ga", 0.4997, 0.834, 0.5132], ["Ga", 0.5, 0.334, 0.514], ["Ga", 0.6659, 0.665, 0.5136], ["Ga", 0.8339, 0.0009, 0.5136], ["Ga", 0.6675, 0.1672, 0.5139], ["Ga", 0.8334, 0.4997, 0.5134], ["Ga", 0.0004, 0.8327, 0.5136], ["Ga", 0.0001, 0.3325, 0.514], ["N", 0.0, 0.5, 0.5008], ["N", 0.1667, 0.8333, 0.5008], ["N", 0.0, 0.0, 0.5008], ["N", 0.1667, 0.3333, 0.5008], ["N", 0.3333, 0.6667, 0.5008], ["N", 0.3333, 0.1667, 0.5008], ["N", 0.5, 0.5, 0.5008], ["N", 0.6667, 0.8333, 0.5008], ["N", 0.5, 0.0, 0.5008], ["N", 0.6667, 0.3333, 0.5008], ["N", 0.8333, 0.6667, 0.5008], ["N", 0.8333, 0.1667, 0.5008], ["Ga", 0.0, 0.5, 0.4613], ["Ga", 0.1667, 0.8333, 0.4613], ["Ga", 0.0, 0.0, 0.4613], ["Ga", 0.1667, 0.3333, 0.4613], ["Ga", 0.3333, 0.6667, 0.4613], ["Ga", 0.3333, 0.1667, 0.4613], ["Ga", 0.5, 0.5, 0.4613], ["Ga", 0.6667, 0.8333, 0.4613], ["Ga", 0.5, 0.0, 0.4613], ["Ga", 0.6667, 0.3333, 0.4613], ["Ga", 0.8333, 0.6667, 0.4613], ["Ga", 0.8333, 0.1667, 0.4613], ["N", 0.1667, 0.6667, 0.4484], ["N", 0.3333, 1.0, 0.4484], ["N", 0.1667, 0.1667, 0.4484], ["N", 0.3333, 0.5, 0.4484], ["N", 0.5, 0.8333, 0.4484], ["N", 0.5, 0.3333, 0.4484], ["N", 0.6667, 0.6667, 0.4484], ["N", 0.8333, 1.0, 0.4484], ["N", 0.6667, 0.1667, 0.4484], ["N", 0.8333, 0.5, 0.4484], ["N", 0.0, 0.8333, 0.4484], ["N", 1.0, 0.3333, 0.4484], ["Ga", 0.1667, 0.6667, 0.4089], ["Ga", 0.3333, 1.0, 0.4089], ["Ga", 0.1667, 0.1667, 0.4089], ["Ga", 0.3333, 0.5, 0.4089], ["Ga", 0.5, 0.8333, 0.4089], ["Ga", 0.5, 0.3333, 0.4089], ["Ga", 0.6667, 0.6667, 0.4089], ["Ga", 0.8333, 1.0, 0.4089], ["Ga", 0.6667, 0.1667, 0.4089], ["Ga", 0.8333, 0.5, 0.4089], ["Ga", 0.0, 0.8333, 0.4089], ["Ga", 1.0, 0.3333, 0.4089], ["N", 0.0, 0.5, 0.396], ["N", 0.1667, 0.8333, 0.396], ["N", 0.0, 0.0, 0.396], ["N", 0.1667, 0.3333, 0.396], ["N", 0.3333, 0.6667, 0.396], ["N", 0.3333, 0.1667, 0.396], ["N", 0.5, 0.5, 0.396], ["N", 0.6667, 0.8333, 0.396], ["N", 0.5, 0.0, 0.396], ["N", 0.6667, 0.3333, 0.396], ["N", 0.8333, 0.6667, 0.396], ["N", 0.8333, 0.1667, 0.396], ["Ga", 0.0, 0.5, 0.3565], ["Ga", 0.1667, 0.8333, 0.3565], ["Ga", 0.0, 0.0, 0.3565], ["Ga", 0.1667, 0.3333, 0.3565], ["Ga", 0.3333, 0.6667, 0.3565], ["Ga", 0.3333, 0.1667, 0.3565], ["Ga", 0.5, 0.5, 0.3565], ["Ga", 0.6667, 0.8333, 0.3565], ["Ga", 0.5, 0.0, 0.3565], ["Ga", 0.6667, 0.3333, 0.3565], ["Ga", 0.8333, 0.6667, 0.3565], ["Ga", 0.8333, 0.1667, 0.3565], ["N", 0.1667, 0.6667, 0.3436], ["N", 0.3333, 1.0, 0.3436], ["N", 0.1667, 0.1667, 0.3436], ["N", 0.3333, 0.5, 0.3436], ["N", 0.5, 0.8333, 0.3436], ["N", 0.5, 0.3333, 0.3436], ["N", 0.6667, 0.6667, 0.3436], ["N", 0.8333, 1.0, 0.3436], ["N", 0.6667, 0.1667, 0.3436], ["N", 0.8333, 0.5, 0.3436], ["N", 0.0, 0.8333, 0.3436], ["N", 1.0, 0.3333, 0.3436], ["H", 0.3333, 1.0, 0.323], ["H", 0.1667, 0.1667, 0.323], ["H", 0.3333, 0.5, 0.323], ["H", 0.5, 0.8333, 0.323], ["H", 0.6667, 0.6667, 0.323], ["H", 0.6667, 0.1667, 0.323], ["H", 0.8333, 0.5, 0.323], ["H", 0.0, 0.8333, 0.323], ["H", 1.0, 0.3333, 0.323], ["Ga", 0.9974, 0.4991, 0.998], ["Ga", 0.1686, 0.8345, 0.007], ["Ga", 0.0048, 0.0031, 0.9988], ["Ga", 0.1682, 0.3337, 0.0074], ["Ga", 0.3338, 0.6671, 0.9991], ["Ga", 0.3418, 0.1714, 0.9959], ["Ga", 0.5035, 0.4997, 0.9994], ["Ga", 0.6697, 0.8329, 0.0012], ["Ga", 0.5008, 0.9953, 0.9967], ["Ga", 0.6658, 0.3306, 0.9996], ["Ga", 0.8335, 0.6664, 0.0], ["Ga", 0.8352, 0.1661, 0.999], ["N", 0.1651, 0.6649, 0.0133], ["N", 0.3371, 0.0031, 0.012], ["N", 0.1729, 0.1676, 0.0125], ["N", 0.3364, 0.5008, 0.0131], ["N", 0.5011, 0.8322, 0.0127], ["N", 0.5011, 0.3334, 0.0125], ["N", 0.6663, 0.6653, 0.0135], ["N", 0.8378, 0.001, 0.013], ["N", 0.6664, 0.1634, 0.0121], ["N", 0.8327, 0.4979, 0.0129], ["N", 0.0017, 0.8361, 0.0134], ["N", 0.0008, 0.3343, 0.0132], ["Ga", 0.1662, 0.6644, 0.053], ["Ga", 0.3367, 0.0029, 0.0523], ["Ga", 0.1678, 0.1646, 0.0527], ["Ga", 0.3361, 0.5022, 0.0531], ["Ga", 0.5004, 0.8342, 0.052], ["Ga", 0.5003, 0.3333, 0.0519], ["Ga", 0.6665, 0.6664, 0.0525], ["Ga", 0.8339, 0.0004, 0.0523], ["Ga", 0.6663, 0.166, 0.0516], ["Ga", 0.8329, 0.4993, 0.052], ["Ga", 0.9983, 0.8334, 0.0532], ["Ga", 0.9979, 0.3333, 0.0531], ["N", 0.0, 0.5, 0.0653], ["N", 0.1667, 0.8333, 0.0653], ["N", 0.0, 0.0, 0.0653], ["N", 0.1667, 0.3333, 0.0653], ["N", 0.3333, 0.6667, 0.0653], ["N", 0.3333, 0.1667, 0.0653], ["N", 0.5, 0.5, 0.0653], ["N", 0.6667, 0.8333, 0.0653], ["N", 0.5, 0.0, 0.0653], ["N", 0.6667, 0.3333, 0.0653], ["N", 0.8333, 0.6667, 0.0653], ["N", 0.8333, 0.1667, 0.0653], ["Ga", 0.0, 0.5, 0.1048], ["Ga", 0.1667, 0.8333, 0.1048], ["Ga", 0.0, 0.0, 0.1048], ["Ga", 0.1667, 0.3333, 0.1048], ["Ga", 0.3333, 0.6667, 0.1048], ["Ga", 0.3333, 0.1667, 0.1048], ["Ga", 0.5, 0.5, 0.1048], ["Ga", 0.6667, 0.8333, 0.1048], ["Ga", 0.5, 0.0, 0.1048], ["Ga", 0.6667, 0.3333, 0.1048], ["Ga", 0.8333, 0.6667, 0.1048], ["Ga", 0.8333, 0.1667, 0.1048], ["N", 0.1667, 0.6667, 0.1177], ["N", 0.3333, 1.0, 0.1177], ["N", 0.1667, 0.1667, 0.1177], ["N", 0.3333, 0.5, 0.1177], ["N", 0.5, 0.8333, 0.1177], ["N", 0.5, 0.3333, 0.1177], ["N", 0.6667, 0.6667, 0.1177], ["N", 0.8333, 1.0, 0.1177], ["N", 0.6667, 0.1667, 0.1177], ["N", 0.8333, 0.5, 0.1177], ["N", 0.0, 0.8333, 0.1177], ["N", 1.0, 0.3333, 0.1177], ["Ga", 0.1667, 0.6667, 0.1572], ["Ga", 0.3333, 1.0, 0.1572], ["Ga", 0.1667, 0.1667, 0.1572], ["Ga", 0.3333, 0.5, 0.1572], ["Ga", 0.5, 0.8333, 0.1572], ["Ga", 0.5, 0.3333, 0.1572], ["Ga", 0.6667, 0.6667, 0.1572], ["Ga", 0.8333, 1.0, 0.1572], ["Ga", 0.6667, 0.1667, 0.1572], ["Ga", 0.8333, 0.5, 0.1572], ["Ga", 0.0, 0.8333, 0.1572], ["Ga", 1.0, 0.3333, 0.1572], ["N", 0.0, 0.5, 0.1701], ["N", 0.1667, 0.8333, 0.1701], ["N", 0.0, 0.0, 0.1701], ["N", 0.1667, 0.3333, 0.1701], ["N", 0.3333, 0.6667, 0.1701], ["N", 0.3333, 0.1667, 0.1701], ["N", 0.5, 0.5, 0.1701], ["N", 0.6667, 0.8333, 0.1701], ["N", 0.5, 0.0, 0.1701], ["N", 0.6667, 0.3333, 0.1701], ["N", 0.8333, 0.6667, 0.1701], ["N", 0.8333, 0.1667, 0.1701], ["Ga", 0.0, 0.5, 0.2096], ["Ga", 0.1667, 0.8333, 0.2096], ["Ga", 0.0, 0.0, 0.2096], ["Ga", 0.1667, 0.3333, 0.2096], ["Ga", 0.3333, 0.6667, 0.2096], ["Ga", 0.3333, 0.1667, 0.2096], ["Ga", 0.5, 0.5, 0.2096], ["Ga", 0.6667, 0.8333, 0.2096], ["Ga", 0.5, 0.0, 0.2096], ["Ga", 0.6667, 0.3333, 0.2096], ["Ga", 0.8333, 0.6667, 0.2096], ["Ga", 0.8333, 0.1667, 0.2096], ["N", 0.1667, 0.6667, 0.2225], ["N", 0.3333, 1.0, 0.2225], ["N", 0.1667, 0.1667, 0.2225], ["N", 0.3333, 0.5, 0.2225], ["N", 0.5, 0.8333, 0.2225], ["N", 0.5, 0.3333, 0.2225], ["N", 0.6667, 0.6667, 0.2225], ["N", 0.8333, 1.0, 0.2225], ["N", 0.6667, 0.1667, 0.2225], ["N", 0.8333, 0.5, 0.2225], ["N", 0.0, 0.8333, 0.2225], ["N", 1.0, 0.3333, 0.2225], ["H", 0.3333, 1.0, 0.2431], ["H", 0.1667, 0.1667, 0.2431], ["H", 0.3333, 0.5, 0.2431], ["H", 0.5, 0.8333, 0.2431], ["H", 0.6667, 0.6667, 0.2431], ["H", 0.6667, 0.1667, 0.2431], ["H", 0.8333, 0.5, 0.2431], ["H", 0.0, 0.8333, 0.2431], ["H", 1.0, 0.3333, 0.2431], ["O", 0.6939, 0.4947, 0.9191], ["N", 0.8511, 0.7471, 0.6925], ["O", 0.6347, 0.1934, 0.6587], ["N", 0.1545, 0.8185, 0.933], ["Zr", 0.1144, 0.5417, 0.6863], ["Zr", 0.5146, 0.2777, 0.9273], ["N", 0.6027, 0.8779, 0.6527], ["O", 0.6594, 0.3228, 0.9618], ["O", 0.6456, 0.2038, 0.9105], ["O", 0.1399, 0.7181, 0.7155], ["N", 0.4933, 0.5005, 0.6081], ["Zn", 0.3245, 0.3163, 0.6206], ["Zn", 0.9788, 0.8693, 0.7193], ["N", 0.3499, 0.1773, 0.9576], ["Zr", 0.17, 0.9895, 0.7781], ["Zn", 0.0088, 0.8201, 0.614], ["O", 0.3439, 0.654, 0.6562], ["Zn", 0.487, 0.8153, 0.946], ["Zr", 0.2854, 0.169, 0.8798], ["Zr", 0.46, 0.6336, 0.796], ["N", 0.8475, 0.1688, 0.9606], ["N", 0.3569, 0.1201, 0.8464], ["O", 0.5496, 0.8649, 0.805], ["N", 0.1085, 0.7062, 0.6617], ["Zr", 0.8473, 0.9994, 0.9429], ["Zn", 0.9984, 0.8313, 0.9464], ["Zr", 0.6695, 0.6493, 0.9379], ["Zn", 0.4137, 0.5534, 0.737], ["N", 0.9114, 0.4562, 0.7005], ["O", 0.5263, 0.923, 0.8784], ["O", 0.2753, 0.8845, 0.784], ["O", 0.6567, 0.4413, 0.6642], ["Zn", 0.3275, 0.9885, 0.944], ["Zn", 0.8312, 0.5031, 0.949], ["O", 0.181, 0.2828, 0.8667], ["O", 0.1792, 0.8217, 0.6046], ["O", 0.8382, 0.6587, 0.6037], ["Zr", 0.2339, 0.875, 0.6872], ["Zr", 0.734, 0.049, 0.8187], ["Zr", 0.4743, 0.7403, 0.6914], ["Zn", 0.9917, 0.3409, 0.6189], ["Zn", 0.0115, 0.3418, 0.9472], ["N", 0.4063, 0.7086, 0.7595], ["O", 0.8568, 0.012, 0.7944], ["O", 0.319, 0.2571, 0.6577], ["O", 0.6934, 0.6766, 0.797], ["O", 0.5951, 0.0907, 0.7609], ["O", 0.6429, 0.8176, 0.5999], ["O", 0.3608, 0.0881, 0.9065], ["Zn", 0.3466, 0.0147, 0.6183], ["O", 0.5452, 0.3055, 0.7924], ["Zn", 0.6758, 0.9838, 0.6189], ["Zn", 0.314, 0.1375, 0.717], ["Zr", 0.7835, 0.8712, 0.6707], ["N", 0.4425, 0.3591, 0.896], ["O", 0.4485, 0.4777, 0.7688], ["Zn", 0.1863, 0.1837, 0.9461], ["N", 0.4954, 0.9868, 0.9582], ["O", 0.0807, 0.4494, 0.6501], ["Zn", 0.0376, 0.2709, 0.8918], ["O", 0.0629, 0.9891, 0.8697], ["Zn", 0.652, 0.5098, 0.778], ["Zn", 0.0997, 0.5233, 0.7979], ["Zn", 0.0294, 0.1936, 0.8019], ["O", 0.5065, 0.5778, 0.7036], ["O", 0.0248, 0.5153, 0.6018], ["Zr", 0.8484, 0.3728, 0.8413], ["Zn", 0.2669, 0.664, 0.849], ["Zn", 0.0746, 0.7493, 0.8331], ["O", 0.1458, 0.3, 0.605], ["Zr", 0.7005, 0.1117, 0.8817], ["O", 0.9941, 0.9721, 0.6019], ["O", 0.0383, 0.8712, 0.8119], ["O", 0.7238, 0.4398, 0.7507], ["Zn", 0.3231, 0.4419, 0.8981], ["Zn", 0.1466, 0.1137, 0.6703], ["Zn", 0.9781, 0.1115, 0.6203], ["Zn", 0.3245, 0.5009, 0.9476], ["N", 0.0195, 0.0143, 0.9603], ["O", 0.4179, 0.8862, 0.7], ["Zn", 0.6625, 0.5973, 0.8345], ["N", 0.1661, 0.3339, 0.9272], ["O", 0.5193, 0.0237, 0.6037], ["Zn", 0.2876, 0.4373, 0.8422], ["Zn", 0.4763, 0.2411, 0.6694], ["Zr", 0.5017, 0.6882, 0.6273], ["Zn", 0.8677, 0.8462, 0.79], ["O", 0.0549, 0.5129, 0.7614], ["O", 0.3401, 0.6752, 0.6024], ["O", 0.6691, 0.6817, 0.6481], ["N", 0.1534, 0.003, 0.7], ["N", 0.9937, 0.495, 0.9597], ["Zr", 0.4522, 0.8977, 0.7737], ["Zn", 0.3686, 0.3157, 0.7962], ["Zn", 0.6286, 0.5033, 0.8816], ["O", 0.461, 0.4781, 0.823], ["Zn", 0.9043, 0.4765, 0.7393], ["O", 0.9059, 0.3186, 0.8749], ["Zr", 0.8579, 0.9006, 0.8784], ["O", 0.9813, 0.5558, 0.8228], ["O", 0.3582, 0.0028, 0.6565], ["Zn", 0.2198, 0.6511, 0.7435], ["N", 0.6951, 0.7032, 0.8676], ["N", 0.2711, 0.5677, 0.8157], ["N", 0.1814, 0.1638, 0.7998], ["O", 0.8551, 0.0723, 0.9026], ["O", 0.6853, 0.837, 0.9631], ["O", 0.7875, 0.0032, 0.8529], ["Zn", 0.6722, 0.1521, 0.9488], ["Zn", 0.3882, 0.9704, 0.862], ["Zn", 0.6799, 0.2093, 0.62], ["O", 0.8383, 0.8325, 0.9171], ["O", 0.9598, 0.0476, 0.6576], ["O", 0.4994, 0.5053, 0.9614], ["Zr", 0.5561, 0.2413, 0.7525], ["N", 0.2096, 0.789, 0.8609], ["N", 0.8318, 0.6733, 0.9627], ["O", 0.3383, 0.1328, 0.7554], ["Zn", 0.1594, 0.664, 0.9491], ["O", 0.6775, 0.8669, 0.7024], ["Zn", 0.6654, 0.5784, 0.6915], ["O", 0.7, 0.441, 0.8473], ["Zn", 0.1701, 0.8006, 0.8968], ["N", 0.32, 0.6567, 0.9617], ["Zr", 0.1769, 0.6439, 0.6276], ["Zn", 0.9358, 0.6398, 0.6863], ["Zn", 0.5419, 0.2508, 0.8321], ["Zn", 0.7542, 0.3374, 0.6813], ["O", 0.5107, 0.2414, 0.711], ["O", 0.3287, 0.1602, 0.6023], ["Zn", 0.5329, 0.9967, 0.6663], ["O", 0.6734, 0.3596, 0.6033], ["N", 0.666, 0.1681, 0.842], ["O", 0.5295, 0.703, 0.92], ["Zr", 0.6706, 0.5177, 0.6256], ["Zn", 0.156, 0.0502, 0.8329], ["O", 0.3503, 0.5837, 0.8726], ["O", 0.9948, 0.8888, 0.7572], ["N", 0.8317, 0.1652, 0.6068], ["O", 0.2721, 0.5681, 0.7106], ["Zn", 0.5365, 0.7396, 0.8811], ["O", 0.9096, 0.2639, 0.8134]]}, "structure_after_r2scan": {"lattice_angstrom": [[9.567, 5.524, 0.0], [-9.567, 5.524, 0.0], [0.0, 0.0, 49.564]], "sites_fractional": [["Ga", 0.0012, 0.5011, 0.5645], ["Ga", 0.1711, 0.8314, 0.5655], ["Ga", 0.0015, 0.9959, 0.5658], ["Ga", 0.1625, 0.3276, 0.5673], ["Ga", 0.3345, 0.6668, 0.5647], ["Ga", 0.3327, 0.1664, 0.5659], ["Ga", 0.4961, 0.4979, 0.5686], ["Ga", 0.6656, 0.8308, 0.5639], ["Ga", 0.503, 0.0024, 0.5662], ["Ga", 0.6656, 0.3363, 0.5658], ["Ga", 0.8326, 0.6644, 0.5659], ["Ga", 0.8324, 0.1658, 0.5676], ["N", 0.1686, 0.6665, 0.5522], ["N", 0.3347, 0.9994, 0.5533], ["N", 0.1651, 0.1645, 0.5529], ["N", 0.3303, 0.4962, 0.554], ["N", 0.4995, 0.8351, 0.5523], ["N", 0.499, 0.335, 0.5533], ["N", 0.6649, 0.6621, 0.5534], ["N", 0.8347, 0.9999, 0.5535], ["N", 0.6686, 0.1699, 0.5535], ["N", 0.8339, 0.5, 0.5528], ["N", 0.0018, 0.829, 0.5534], ["N", 0.9987, 0.3314, 0.5535], ["Ga", 0.1671, 0.667, 0.5132], ["Ga", 0.3338, 0.0002, 0.5139], ["Ga", 0.1666, 0.1668, 0.5139], ["Ga", 0.333, 0.4987, 0.5143], ["Ga", 0.4996, 0.8341, 0.5133], ["Ga", 0.4999, 0.3341, 0.5141], ["Ga", 0.6659, 0.665, 0.5139], ["Ga", 0.834, 0.0008, 0.514], ["Ga", 0.6673, 0.1673, 0.514], ["Ga", 0.8332, 0.5, 0.5136], ["Ga", 0.0002, 0.8327, 0.5138], ["Ga", 1.0, 0.3325, 0.5141], ["N", 0.0, 0.5, 0.5008], ["N", 0.1667, 0.8333, 0.5008], ["N", 0.0, 0.0, 0.5008], ["N", 0.1667, 0.3333, 0.5008], ["N", 0.3333, 0.6667, 0.5008], ["N", 0.3333, 0.1667, 0.5008], ["N", 0.5, 0.5, 0.5008], ["N", 0.6667, 0.8333, 0.5008], ["N", 0.5, 0.0, 0.5008], ["N", 0.6667, 0.3333, 0.5008], ["N", 0.8333, 0.6667, 0.5008], ["N", 0.8333, 0.1667, 0.5008], ["Ga", 0.0, 0.5, 0.4613], ["Ga", 0.1667, 0.8333, 0.4613], ["Ga", 0.0, 0.0, 0.4613], ["Ga", 0.1667, 0.3333, 0.4613], ["Ga", 0.3333, 0.6667, 0.4613], ["Ga", 0.3333, 0.1667, 0.4613], ["Ga", 0.5, 0.5, 0.4613], ["Ga", 0.6667, 0.8333, 0.4613], ["Ga", 0.5, 0.0, 0.4613], ["Ga", 0.6667, 0.3333, 0.4613], ["Ga", 0.8333, 0.6667, 0.4613], ["Ga", 0.8333, 0.1667, 0.4613], ["N", 0.1667, 0.6667, 0.4484], ["N", 0.3333, 1.0, 0.4484], ["N", 0.1667, 0.1667, 0.4484], ["N", 0.3333, 0.5, 0.4484], ["N", 0.5, 0.8333, 0.4484], ["N", 0.5, 0.3333, 0.4484], ["N", 0.6667, 0.6667, 0.4484], ["N", 0.8333, 1.0, 0.4484], ["N", 0.6667, 0.1667, 0.4484], ["N", 0.8333, 0.5, 0.4484], ["N", 0.0, 0.8333, 0.4484], ["N", 1.0, 0.3333, 0.4484], ["Ga", 0.1667, 0.6667, 0.4089], ["Ga", 0.3333, 1.0, 0.4089], ["Ga", 0.1667, 0.1667, 0.4089], ["Ga", 0.3333, 0.5, 0.4089], ["Ga", 0.5, 0.8333, 0.4089], ["Ga", 0.5, 0.3333, 0.4089], ["Ga", 0.6667, 0.6667, 0.4089], ["Ga", 0.8333, 1.0, 0.4089], ["Ga", 0.6667, 0.1667, 0.4089], ["Ga", 0.8333, 0.5, 0.4089], ["Ga", 0.0, 0.8333, 0.4089], ["Ga", 1.0, 0.3333, 0.4089], ["N", 0.0, 0.5, 0.396], ["N", 0.1667, 0.8333, 0.396], ["N", 0.0, 0.0, 0.396], ["N", 0.1667, 0.3333, 0.396], ["N", 0.3333, 0.6667, 0.396], ["N", 0.3333, 0.1667, 0.396], ["N", 0.5, 0.5, 0.396], ["N", 0.6667, 0.8333, 0.396], ["N", 0.5, 0.0, 0.396], ["N", 0.6667, 0.3333, 0.396], ["N", 0.8333, 0.6667, 0.396], ["N", 0.8333, 0.1667, 0.396], ["Ga", 0.0, 0.5, 0.3565], ["Ga", 0.1667, 0.8333, 0.3565], ["Ga", 0.0, 0.0, 0.3565], ["Ga", 0.1667, 0.3333, 0.3565], ["Ga", 0.3333, 0.6667, 0.3565], ["Ga", 0.3333, 0.1667, 0.3565], ["Ga", 0.5, 0.5, 0.3565], ["Ga", 0.6667, 0.8333, 0.3565], ["Ga", 0.5, 0.0, 0.3565], ["Ga", 0.6667, 0.3333, 0.3565], ["Ga", 0.8333, 0.6667, 0.3565], ["Ga", 0.8333, 0.1667, 0.3565], ["N", 0.1667, 0.6667, 0.3436], ["N", 0.3333, 1.0, 0.3436], ["N", 0.1667, 0.1667, 0.3436], ["N", 0.3333, 0.5, 0.3436], ["N", 0.5, 0.8333, 0.3436], ["N", 0.5, 0.3333, 0.3436], ["N", 0.6667, 0.6667, 0.3436], ["N", 0.8333, 1.0, 0.3436], ["N", 0.6667, 0.1667, 0.3436], ["N", 0.8333, 0.5, 0.3436], ["N", 0.0, 0.8333, 0.3436], ["N", 1.0, 0.3333, 0.3436], ["H", 0.3333, 1.0, 0.323], ["H", 0.1667, 0.1667, 0.323], ["H", 0.3333, 0.5, 0.323], ["H", 0.5, 0.8333, 0.323], ["H", 0.6667, 0.6667, 0.323], ["H", 0.6667, 0.1667, 0.323], ["H", 0.8333, 0.5, 0.323], ["H", 0.0, 0.8333, 0.323], ["H", 1.0, 0.3333, 0.323], ["Ga", 0.995, 0.5001, 0.9976], ["Ga", 0.1673, 0.8354, 0.0063], ["Ga", 0.0029, 0.004, 0.9988], ["Ga", 0.1668, 0.3348, 0.0071], ["Ga", 0.3327, 0.6677, 0.9987], ["Ga", 0.3399, 0.1732, 0.9963], ["Ga", 0.5025, 0.5011, 0.9989], ["Ga", 0.6682, 0.8338, 0.0011], ["Ga", 0.4988, 0.9962, 0.9967], ["Ga", 0.6643, 0.3322, 0.9993], ["Ga", 0.8312, 0.6675, 0.9996], ["Ga", 0.8325, 0.1669, 0.9989], ["N", 0.164, 0.6656, 0.013], ["N", 0.3355, 0.0042, 0.0121], ["N", 0.171, 0.1684, 0.0127], ["N", 0.3358, 0.5018, 0.013], ["N", 0.4997, 0.8329, 0.0128], ["N", 0.5004, 0.3356, 0.0126], ["N", 0.6646, 0.6663, 0.0135], ["N", 0.8361, 0.0021, 0.0131], ["N", 0.6646, 0.1649, 0.0122], ["N", 0.8312, 0.4994, 0.0128], ["N", 0.0002, 0.8366, 0.0132], ["N", 0.9992, 0.3354, 0.013], ["Ga", 0.166, 0.6647, 0.0526], ["Ga", 0.3363, 0.0028, 0.0521], ["Ga", 0.1676, 0.1649, 0.0525], ["Ga", 0.3362, 0.5023, 0.0528], ["Ga", 0.5003, 0.8342, 0.0518], ["Ga", 0.5004, 0.3339, 0.0517], ["Ga", 0.6662, 0.6664, 0.0523], ["Ga", 0.8336, 0.0005, 0.0521], ["Ga", 0.666, 0.1663, 0.0515], ["Ga", 0.8326, 0.4995, 0.0518], ["Ga", 0.9982, 0.8334, 0.0528], ["Ga", 0.9975, 0.3334, 0.0527], ["N", 0.0, 0.5, 0.0653], ["N", 0.1667, 0.8333, 0.0653], ["N", 0.0, 0.0, 0.0653], ["N", 0.1667, 0.3333, 0.0653], ["N", 0.3333, 0.6667, 0.0653], ["N", 0.3333, 0.1667, 0.0653], ["N", 0.5, 0.5, 0.0653], ["N", 0.6667, 0.8333, 0.0653], ["N", 0.5, 0.0, 0.0653], ["N", 0.6667, 0.3333, 0.0653], ["N", 0.8333, 0.6667, 0.0653], ["N", 0.8333, 0.1667, 0.0653], ["Ga", 0.0, 0.5, 0.1048], ["Ga", 0.1667, 0.8333, 0.1048], ["Ga", 0.0, 0.0, 0.1048], ["Ga", 0.1667, 0.3333, 0.1048], ["Ga", 0.3333, 0.6667, 0.1048], ["Ga", 0.3333, 0.1667, 0.1048], ["Ga", 0.5, 0.5, 0.1048], ["Ga", 0.6667, 0.8333, 0.1048], ["Ga", 0.5, 0.0, 0.1048], ["Ga", 0.6667, 0.3333, 0.1048], ["Ga", 0.8333, 0.6667, 0.1048], ["Ga", 0.8333, 0.1667, 0.1048], ["N", 0.1667, 0.6667, 0.1177], ["N", 0.3333, 1.0, 0.1177], ["N", 0.1667, 0.1667, 0.1177], ["N", 0.3333, 0.5, 0.1177], ["N", 0.5, 0.8333, 0.1177], ["N", 0.5, 0.3333, 0.1177], ["N", 0.6667, 0.6667, 0.1177], ["N", 0.8333, 1.0, 0.1177], ["N", 0.6667, 0.1667, 0.1177], ["N", 0.8333, 0.5, 0.1177], ["N", 0.0, 0.8333, 0.1177], ["N", 1.0, 0.3333, 0.1177], ["Ga", 0.1667, 0.6667, 0.1572], ["Ga", 0.3333, 1.0, 0.1572], ["Ga", 0.1667, 0.1667, 0.1572], ["Ga", 0.3333, 0.5, 0.1572], ["Ga", 0.5, 0.8333, 0.1572], ["Ga", 0.5, 0.3333, 0.1572], ["Ga", 0.6667, 0.6667, 0.1572], ["Ga", 0.8333, 1.0, 0.1572], ["Ga", 0.6667, 0.1667, 0.1572], ["Ga", 0.8333, 0.5, 0.1572], ["Ga", 0.0, 0.8333, 0.1572], ["Ga", 1.0, 0.3333, 0.1572], ["N", 0.0, 0.5, 0.1701], ["N", 0.1667, 0.8333, 0.1701], ["N", 0.0, 0.0, 0.1701], ["N", 0.1667, 0.3333, 0.1701], ["N", 0.3333, 0.6667, 0.1701], ["N", 0.3333, 0.1667, 0.1701], ["N", 0.5, 0.5, 0.1701], ["N", 0.6667, 0.8333, 0.1701], ["N", 0.5, 0.0, 0.1701], ["N", 0.6667, 0.3333, 0.1701], ["N", 0.8333, 0.6667, 0.1701], ["N", 0.8333, 0.1667, 0.1701], ["Ga", 0.0, 0.5, 0.2096], ["Ga", 0.1667, 0.8333, 0.2096], ["Ga", 0.0, 0.0, 0.2096], ["Ga", 0.1667, 0.3333, 0.2096], ["Ga", 0.3333, 0.6667, 0.2096], ["Ga", 0.3333, 0.1667, 0.2096], ["Ga", 0.5, 0.5, 0.2096], ["Ga", 0.6667, 0.8333, 0.2096], ["Ga", 0.5, 0.0, 0.2096], ["Ga", 0.6667, 0.3333, 0.2096], ["Ga", 0.8333, 0.6667, 0.2096], ["Ga", 0.8333, 0.1667, 0.2096], ["N", 0.1667, 0.6667, 0.2225], ["N", 0.3333, 1.0, 0.2225], ["N", 0.1667, 0.1667, 0.2225], ["N", 0.3333, 0.5, 0.2225], ["N", 0.5, 0.8333, 0.2225], ["N", 0.5, 0.3333, 0.2225], ["N", 0.6667, 0.6667, 0.2225], ["N", 0.8333, 1.0, 0.2225], ["N", 0.6667, 0.1667, 0.2225], ["N", 0.8333, 0.5, 0.2225], ["N", 0.0, 0.8333, 0.2225], ["N", 1.0, 0.3333, 0.2225], ["H", 0.3333, 1.0, 0.2431], ["H", 0.1667, 0.1667, 0.2431], ["H", 0.3333, 0.5, 0.2431], ["H", 0.5, 0.8333, 0.2431], ["H", 0.6667, 0.6667, 0.2431], ["H", 0.6667, 0.1667, 0.2431], ["H", 0.8333, 0.5, 0.2431], ["H", 0.0, 0.8333, 0.2431], ["H", 1.0, 0.3333, 0.2431], ["O", 0.6897, 0.4966, 0.9186], ["N", 0.8343, 0.7424, 0.6933], ["O", 0.637, 0.1933, 0.6586], ["N", 0.1512, 0.8221, 0.9337], ["Zr", 0.1017, 0.5438, 0.6867], ["Zr", 0.5079, 0.2816, 0.9275], ["N", 0.5923, 0.8751, 0.6531], ["O", 0.6552, 0.3248, 0.9618], ["O", 0.6344, 0.2026, 0.9106], ["O", 0.1319, 0.7222, 0.7141], ["N", 0.4884, 0.4996, 0.608], ["Zn", 0.3179, 0.3161, 0.6207], ["Zn", 0.9678, 0.8666, 0.7194], ["N", 0.3463, 0.1807, 0.9583], ["Zr", 0.1609, 0.9991, 0.7779], ["Zn", 0.0083, 0.8157, 0.6162], ["O", 0.3349, 0.6555, 0.6555], ["Zn", 0.4833, 0.8178, 0.9455], ["Zr", 0.2797, 0.1747, 0.8799], ["Zr", 0.4486, 0.6403, 0.796], ["N", 0.841, 0.169, 0.9607], ["N", 0.3491, 0.1249, 0.8465], ["O", 0.5388, 0.8705, 0.8044], ["N", 0.0967, 0.7129, 0.6599], ["Zr", 0.842, 0.0007, 0.9429], ["Zn", 0.9916, 0.8325, 0.9457], ["Zr", 0.6654, 0.6526, 0.9368], ["Zn", 0.3997, 0.5561, 0.737], ["N", 0.9013, 0.4627, 0.7004], ["O", 0.5159, 0.9264, 0.8776], ["O", 0.2701, 0.898, 0.7834], ["O", 0.6427, 0.4374, 0.6642], ["Zn", 0.3245, 0.9923, 0.9441], ["Zn", 0.8269, 0.506, 0.948], ["O", 0.176, 0.2906, 0.8672], ["O", 0.1801, 0.823, 0.6043], ["O", 0.8352, 0.6597, 0.6041], ["Zr", 0.2258, 0.8797, 0.6862], ["Zr", 0.7254, 0.0544, 0.8184], ["Zr", 0.464, 0.7414, 0.6914], ["Zn", 0.9869, 0.3401, 0.6192], ["Zn", 0.0048, 0.342, 0.9469], ["N", 0.3954, 0.7142, 0.7587], ["O", 0.8483, 0.0198, 0.7938], ["O", 0.3074, 0.26, 0.6579], ["O", 0.6839, 0.6835, 0.7967], ["O", 0.584, 0.0978, 0.7601], ["O", 0.6382, 0.818, 0.6002], ["O", 0.3497, 0.094, 0.9074], ["Zn", 0.3434, 0.0144, 0.6182], ["O", 0.5352, 0.3116, 0.7918], ["Zn", 0.67, 0.9835, 0.6198], ["Zn", 0.3, 0.1436, 0.7166], ["Zr", 0.7723, 0.869, 0.6713], ["N", 0.4355, 0.3657, 0.8968], ["O", 0.436, 0.4835, 0.7689], ["Zn", 0.1815, 0.1836, 0.9461], ["N", 0.4903, 0.9873, 0.9586], ["O", 0.0702, 0.4519, 0.6504], ["Zn", 0.0257, 0.2699, 0.8915], ["O", 0.0565, 0.9971, 0.8702], ["Zn", 0.6367, 0.5154, 0.7775], ["Zn", 0.0894, 0.5295, 0.7977], ["Zn", 0.0202, 0.1999, 0.8017], ["O", 0.491, 0.5761, 0.7032], ["O", 0.0222, 0.515, 0.6015], ["Zr", 0.8396, 0.3771, 0.8415], ["Zn", 0.2522, 0.667, 0.8494], ["Zn", 0.0617, 0.7551, 0.833], ["O", 0.1402, 0.2993, 0.6049], ["Zr", 0.6899, 0.113, 0.8812], ["O", 0.998, 0.971, 0.6027], ["O", 0.0285, 0.8788, 0.8118], ["O", 0.7076, 0.4472, 0.7493], ["Zn", 0.3104, 0.4433, 0.8975], ["Zn", 0.1357, 0.1134, 0.6698], ["Zn", 0.9682, 0.1049, 0.6201], ["Zn", 0.3154, 0.4949, 0.9476], ["N", 0.0145, 0.0159, 0.9606], ["O", 0.4091, 0.8892, 0.6995], ["Zn", 0.6562, 0.605, 0.8341], ["N", 0.1571, 0.3309, 0.9272], ["O", 0.5166, 0.0242, 0.6037], ["Zn", 0.2781, 0.4438, 0.8419], ["Zn", 0.4631, 0.236, 0.6689], ["Zr", 0.4955, 0.6874, 0.6272], ["Zn", 0.8576, 0.8527, 0.7895], ["O", 0.0417, 0.5247, 0.7615], ["O", 0.3357, 0.673, 0.6022], ["O", 0.6639, 0.6823, 0.6478], ["N", 0.142, 0.002, 0.6996], ["N", 0.9893, 0.497, 0.9595], ["Zr", 0.4439, 0.905, 0.773], ["Zn", 0.3597, 0.3223, 0.7966], ["Zn", 0.6216, 0.504, 0.8809], ["O", 0.453, 0.4876, 0.823], ["Zn", 0.8914, 0.4871, 0.7392], ["O", 0.896, 0.3207, 0.8751], ["Zr", 0.8504, 0.905, 0.8782], ["O", 0.9718, 0.5607, 0.8233], ["O", 0.357, 0.0164, 0.6569], ["Zn", 0.2088, 0.6562, 0.7433], ["N", 0.6878, 0.7078, 0.8678], ["N", 0.2608, 0.5749, 0.8159], ["N", 0.1727, 0.1706, 0.8002], ["O", 0.8447, 0.0728, 0.9026], ["O", 0.683, 0.8397, 0.9635], ["O", 0.7798, 0.0084, 0.8526], ["Zn", 0.6662, 0.1537, 0.9483], ["Zn", 0.3781, 0.9728, 0.8609], ["Zn", 0.6775, 0.2113, 0.6202], ["O", 0.8393, 0.8368, 0.9171], ["O", 0.9474, 0.0446, 0.6578], ["O", 0.497, 0.5094, 0.9611], ["Zr", 0.5433, 0.2473, 0.7518], ["N", 0.1966, 0.7944, 0.861], ["N", 0.8251, 0.6745, 0.9625], ["O", 0.3255, 0.1474, 0.7547], ["Zn", 0.1579, 0.6663, 0.9488], ["O", 0.6642, 0.8655, 0.703], ["Zn", 0.6506, 0.5729, 0.6926], ["O", 0.6901, 0.4453, 0.8472], ["Zn", 0.1634, 0.8055, 0.897], ["N", 0.3179, 0.6555, 0.9613], ["Zr", 0.1721, 0.6427, 0.6276], ["Zn", 0.9266, 0.6454, 0.684], ["Zn", 0.5329, 0.2543, 0.8314], ["Zn", 0.7439, 0.3399, 0.6815], ["O", 0.4983, 0.24, 0.71], ["O", 0.3295, 0.1632, 0.6025], ["Zn", 0.5293, 0.9998, 0.6673], ["O", 0.6711, 0.3619, 0.6033], ["N", 0.6567, 0.1725, 0.8418], ["O", 0.539, 0.7212, 0.9194], ["Zr", 0.6652, 0.5186, 0.6259], ["Zn", 0.1462, 0.0551, 0.8333], ["O", 0.3391, 0.5902, 0.8733], ["O", 0.9868, 0.8967, 0.7568], ["N", 0.828, 0.1635, 0.607], ["O", 0.2576, 0.5669, 0.7106], ["Zn", 0.5283, 0.7426, 0.8802], ["O", 0.9004, 0.2694, 0.8136]]}, "definitions": "The barrier for holes is the channel's valence edge less the insulator's, and that for electrons is the insulator's conduction edge less the channel's. By our own rule, the glass's valence edge passes over one filled level for every 20 anions, which in oxides usually puts it 0.2 to 0.7 eV under the highest, and with nitrogen can put it further. Its conduction edge passes over up to as many empty levels that are spread over fewer than ten atoms.", "run_times": ["r²SCAN and HSE06 on the channel's crystal (4 atoms): 11 s on 16 vCPUs (Intel Xeon).", "melt, quench and vibrations of the glass with PET-MAD, 6 runs (128 atoms): 3,413 to 4,188 s each on 4 vCPUs (AMD EPYC).", "r²SCAN relaxation of the glass in the DFT code, 6 runs (128 atoms): 223 to 521 s each on 16 vCPUs (AMD EPYC).", "levels of the glass in the DFT code, once with HSE06 and twice with dielectric-dependent PBE0, 6 runs (128 atoms): 466 to 621 s each on 16 vCPUs (AMD EPYC).", "melt and quench of the insulator on the channel with PET-MAD, 10 runs (310 atoms): 1,434 to 2,290 s each on 16 vCPUs (AMD EPYC).", "r²SCAN relaxation of the stack in the DFT code, 10 runs (400 atoms): 517 to 1,335 s each on 16 vCPUs (AMD EPYC, Intel Xeon)."]}